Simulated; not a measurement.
{"formula": "ScI2", "space_group": "P6_3mc", "property": "Bader charges", "method": {"name": "r²SCAN+rVV10, with Bader's analysis of the density", "program": "our DFT code", "known_error": "In our tests on over 100 crystals, our DFT code's and VASP's mean charges of an element differed by 0.01 e in the median, and by about 0.3 e at most, in perchlorates, where our DFT code's match a calculation with all the electrons."}, "notes": ["A Bader charge is not an oxidation state: in a salt it's usually smaller, and in an alloy it also counts how the atoms share the space.", "Our own script averages the atoms' charges, and gives any maximum of the density on a bond between two like atoms of a non-metal or metalloid to those atoms.", "Electrons between the atoms, as in an electride, count as an atom's unless the density has a maximum there.", "The values leave out spin–orbit coupling.", "The remaining notes are on the crystal's structure and ground state.", "Without a U, r²SCAN+rVV10 can turn an insulating oxide or halide with moments into a metal.", "r²SCAN+rVV10 can give a metal moments that are too large, or that the real one lacks, and can choose the wrong order."], "structure": {"cell": {"a": 4.02, "c": 14.173}, "sites": [["Sc", "2b", "1/3", "2/3", 0], ["I", "2a", 0, 0, 0.1271], ["I", "2b", "1/3", "2/3", 0.373]], "relaxed_in": "r²SCAN+rVV10", "starting_structure": "a calculated one from the Alexandria database"}, "values": {"mean_charges_e": {"Sc": 1.53, "I": -0.77}, "mean_basin_volumes_Å3": {"Sc": 12.7, "I": 43.2}}, "ground_state": {"method": "r²SCAN+rVV10", "program": "our DFT code", "energy_above_hull_meV_per_atom": 25, "magnetic_order": "ferromagnetic"}, "run_times": {"this_property": ["Our DFT code, r²SCAN+rVV10 single point with Bader charges (6 atoms, 576 k-points, spin-polarised): 2.7 min on 4 vCPUs (Intel Xeon)."]}}